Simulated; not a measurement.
{"formula": "Ba2Mg6In3", "space_group": "P-62m", "property": "orbital make-up of the electronic states", "method": {"name": "r²SCAN, with Löwdin's projections of the states", "program": "our DFT code", "known_error": "In our tests on 61 crystals, our DFT code and VASP agreed within 0.05 eV on a centre and 1 point on a share nine times in ten, but another choice of orbitals often changes a share by 10 to 60% of itself, and typically moves a centre by 0.1 eV, or by 0.3 for an early metal's d and 0.7 for a metal's p."}, "notes": ["Our DFT code projects the states on free atoms' orbitals, made orthogonal by Löwdin's method, and our own script averages over energy, so counts and shares are approximate.", "A shell's centre is the mean energy of the middle 80% of its filled states, over all its element's atoms, and its marks are the means around their 10% and 90% points. Its count includes its share of the bonds, so a formally empty shell has one too.", "Energies are from the Fermi level, and states are counted down to −17 eV. A shell may have gaps between its marks, so its centre is a mean and needn't be a level. Weight in a distant band can pull a mark far out, and the centre too.", "Densities of states are of both spins, and are converged to about 5%, except beside narrow peaks and in dips. Those at the Fermi level are averaged over about 0.1 eV, so beside a steep edge they take in its tail.", "The rest of the states lies in shells that aren't named, such as most elements' outer s, or in no orbital, as between the atoms. Most metals' empty p shells aren't projected on, so their neighbours' counts and shares take in part of that weight.", "The empty d shell of Ba is projected on for the shares, and not for the counts.", "The d shell of Ba is wide enough to take in part of the neighbours' states, so its weight at the Fermi level can be too high.", "These states are calculated without spin–orbit coupling, which would split Ba 5p and In 5p."], "structure": {"cell": {"a": 8.941, "c": 4.846}, "sites": [["Ba", "2c", "1/3", "2/3", 0], ["Mg", "3f", 0.1978, 0, 0], ["Mg", "3g", 0.717, 0, 0.5], ["In", "3g", 0.3751, 0, 0.5]], "relaxed_in": "r²SCAN", "starting_structure": "a calculated one from the Alexandria database"}, "values": {"filled_shells": {"Ba 5p": {"electrons_per_atom": 6.0, "centre_eV": -13.8, "lower_mark_eV": -13.9, "upper_mark_eV": -13.7}, "In 5s": {"electrons_per_atom": 1.7, "centre_eV": -5.28, "lower_mark_eV": -6.4, "upper_mark_eV": -2.2}, "In 5p": {"electrons_per_atom": 3.5, "centre_eV": -1.35, "lower_mark_eV": -3.4, "upper_mark_eV": -0.2}}, "states_at_the_fermi_level_per_eV_per_atom": 0.63, "mean_states_per_eV_per_atom_in_ranges_from_the_fermi_level": {"−1.5 to 0 eV": 0.59, "−0.3 to 0 eV": 0.67, "0 to 0.3 eV": 0.58, "0 to 1.5 eV": 0.36}, "shares_at_the_fermi_level_percent": {"In 5p": 49, "Ba 5d": 23, "In 5s": 1, "the rest": 26}, "states_at_the_fermi_level_per_eV_per_atom_of_its_element": {"Ba 5d": 0.8, "In 5s": 0.026, "In 5p": 1.13}}, "ground_state": {"method": "r²SCAN", "program": "our DFT code", "energy_above_hull_meV_per_atom": 64, "magnetic_order": "none"}, "notes_on_the_results": {"notes": ["Within 1.5 eV of the Fermi level the density of states, per eV and atom and averaged over about 0.1 eV, is highest (0.88) at −0.50 eV. It stays above half of that from −0.97 to +0.38 eV. Within 1.5 eV of the Fermi level it is lowest (0.19) at +1.45 eV."]}, "run_times": {"this_property": ["Our DFT code, r²SCAN single point with density of states, 2 runs (11 atoms, 200 k-points, 1,134-point k-mesh for the density of states): 27 to 38 s each on 16 vCPUs (AMD EPYC).", "Of these, the runs added for the analysis of the shells (methods run: r²SCAN) used 7.2 vCPU-minutes.", "Of these, the runs added for the analysis of the Fermi level (methods run: r²SCAN) used 10 vCPU-minutes.", "A calculation may also rest on runs that weren't added for it."]}}